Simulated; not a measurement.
{"formula": "Rb8Fe2O7", "space_group": "P2_1/c", "property": "effective masses", "method": {"name": "r²SCAN+U without spin–orbit coupling or phonons, as the bare bands' conductivity masses, averaged over each edge's carriers at 300 K", "program": "The DFT code and BoltzTraP2 26.3.1"}, "notes": ["A carrier's mass is the harmonic mean over directions.", "The distance to the next band is the least at one k-point, among the states within 0.1 eV of the edge.", "The moments are held in their order, which a real crystal may have lost at 300 K. Another order, even of nearly the same energy, can halve or double a heavy mass.", "Values are capped at 50 mₑ. A heavier mass is only rough, and the interpolation's noise can make it far too light.", "These masses can depend strongly on the U, and with the same U two codes differed by a quarter in one of our tests. Real carriers in such a crystal may hop as small polarons, which are left out.", "The remaining notes are on the crystal's structure and ground state.", "In our tests on oxides, the gap in r²SCAN with a U missed measured ones by 0.5 eV on average, and was about as often too wide as too narrow.", "r²SCAN+U can choose the wrong magnetic order, or give one to a crystal that really has none."], "caution": "Some of these results are doubtful; see the notes after them.", "values": {"electron_mass_mₑ": 0.51, "electron_masses_by_direction_mₑ": {"at 5° from the normal to the ab plane": 0.48, "at 5° from a": 0.5, "along b": 0.53}, "electron_density_of_states_mass_mₑ": 0.5, "effective_density_of_conduction_states_at_300_K_per_cm3": 8.8e+18, "distance_to_the_next_conduction_band_of_its_spin_eV": 0.29, "hole_mass_mₑ": "over 50", "hole_masses_by_direction_mₑ": {"along a": 39, "along b": "over 50", "normal to the ab plane": "over 50"}, "hole_density_of_states_mass_mₑ": 18, "effective_density_of_valence_states_at_300_K_per_cm3": 1.9e+21, "distance_to_the_next_valence_band_of_its_spin_eV": 0.0}, "structure": {"cell": {"a": 6.975, "b": 17.394, "c": 6.916, "beta": 118.98}, "sites": [["Rb", "4e", 0.2188, 0.1904, 0.4533], ["Rb", "4e", 0.2293, 0.5046, 0.9601], ["Rb", "4e", 0.235, 0.7109, 0.9507], ["Rb", "4e", 0.3623, 0.0806, 0.0051], ["Fe", "4e", 0.142, 0.5965, 0.5012], ["O", "2a", 0, 0, 0], ["O", "4e", 0.0425, 0.1763, 0.9956], ["O", "4e", 0.1651, 0.6042, 0.2398], ["O", "4e", 0.4197, 0.5997, 0.7586]], "relaxed_in": "r²SCAN+U (U = 2.5 eV on Fe)", "starting_structure": "a calculated one from the Materials Project"}, "ground_state": {"method": "r²SCAN+U", "program": "dft", "energy_above_hull_meV_per_atom": 0, "magnetic_order": "antiferromagnetic"}, "notes_on_the_results": {"notes": ["Holes: 39.1 mₑ along a, 120 along b and 350 normal to the ab plane, with a harmonic mean of 81. Their density-of-states mass, with all bands and valleys, is 18.0 mₑ. At the edge's own wavevector, the next band of its spin lies 0.01 eV lower. Among the states within 0.1 eV of the edge, that vertical distance falls to zero.", "The magnetic cell is twice as large as the crystal's primitive cell. That folds the bands, so the next band can be the same one, brought from another wavevector."], "on_the_method": {"known_error": "We have no test on magnets or on bands as narrow as its holes', whose masses depend strongly on the functional and the U, and whose real carriers often hop as small polarons."}}, "run_times": {"this_property": ["r²SCAN+U single point with band energies, 9 runs (68 atoms, 36 k-points, spin-polarised): from 2.9 min (bands at 1 k-point) to 17 min (bands at 160 k-points) on 16 vCPUs (AMD EPYC), summing to 1.8 h.", "BoltzTraP2, band interpolation and Boltzmann transport (68 atoms, 20 bands, 318 irreducible k-points): 12 s on 4 vCPUs (AMD EPYC).", "Together these used 28 vCPU-hours."]}}